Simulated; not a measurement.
{"step": "Co(CO)* → Co* + CO*", "covered_by": "SiCl*, 11 in the cell, or 9.4 a nm²", "face": "CoSi(100)", "about": "Part of a network of reactions for the thermal atomic layer deposition of CoSi on itself. The slab was cut from the crystal at rev-vdW-DF2's lattice (a = 4.419 Å), and is 7.5 Å thick, with its lowest 50% of atoms held and Co and Si outermost. In rev-vdW-DF2 it had the lowest surface energy, by only 1 to 3%, of 29 endings of 6 low-index faces that aren't polar, each in its smallest cell, at chemical potentials midway between those of the film's equilibria with its two neighbouring solids. In rev-vdW-DF2's tests of this slab with Cl, CO and an adatom, a finer k-mesh than the energies' moved an energy of adsorption by up to 0.008 eV (0.5%), a wider cell (where the site was the same) by 0.005 eV (0.3%), and more held layers by 0.01 eV (0.7%), where the percentages are of those energies' mean size. The clean slab has no moment in rev-vdW-DF2, but r²SCAN+rVV10 has a magnetic state that is 20 meV an atom lower, which isn't used.", "method": "Plane-wave PAW DFT in our DFT code. rev-vdW-DF2 made the structures and vibrations, from starts that learned potentials proposed, and r²SCAN+rVV10, optB88-vdW and RPBE are single points on those structures. optB88-vdW is close kin to rev-vdW-DF2, so their agreement shows little. RPBE has no dispersion, so it binds large fragments too weakly, to the slab and to each other. A star marks what is adsorbed. Energies are electronic, with no zero-point energy unless they say so. PET-MAD ran with D3 dispersion. The slab is Co48Si48, with its lowest 48 atoms held, in a cell of 1.17 nm² by 27.5 Å, with a dipole correction. Its k-mesh is 2×2 shifted for structures and 3×3 for energies, which are extrapolated from a Gaussian smearing of 0.2 eV. Each energy had a search for lower electronic states. rev-vdW-DF2's also tested for a magnet, and the other methods have spin only where it found one. In a bond or a structure the slab's atoms are marked (s) and the layer's (l), and z is from the slab's highest atom under the layer alone. Atoms count as bonded within 1.22 times the sum of their covalent radii plus 0.1 Å, and hollows of different stacking aren't told apart. Wavenumbers are with the slab held still, so by the reduced mass the stretch of a bond to one of its atoms is too low, by up to about half where that atom is much the lighter. The layer is held still too, so the stretch of a heavy atom's bond to one of its light atoms can be several times too low. The layer's copies are spectators, and whatever the equation names is added to them. Every structure has that same count, which stay whole on the slab but are arranged anew, and its energy is taken against the layer alone, as its own search arranged it, which needn't be the lowest way. What is added can squeeze the spectators into the rest of a small cell, which can cost more than on a wide face at this coverage. Only a metal atom that is added, bare or in a complex, may bond to spectators, and not if one of its ligands is their like. Any other bond to one counts as another species, and so as another step. Whether such a layer would form, or last at a process's temperature, isn't tested here. Each reactant and product is at its lowest found, in a cell of its own with the whole layer.", "the_layer_alone_in_rev-vdW-DF2": {"copies_by_their_bonds": {"Si to 2 Co and 3 Si": 5, "Si to 1 Co and 1 Si": 4, "Si to 3 Co and 2 Si": 1, "Si to 1 Co and 2 Si": 1}, "contacts_of_bonding_length_between_copies": {"Si–Si": 8}}, "search": "The learned potential PET-MAD began 36 scans and 80 guesses with the bonds half made, tried tops in 112 further arrangements of the spectators, and refined the lowest. DFT tried 1 of its lowest paths, and a lower one may exist. Moves between sites, of the spectators too, are taken to be faster than the step.", "known_errors": ["Against 15 barriers of small molecules on Ru, Rh, Ir and NiAl, derived from measurements (three are those of functionals that match molecular beams, one of them RPBE), the mean absolute error was 0.41 eV (46% of the mean size) in rev-vdW-DF2, 0.50 (55%) in r²SCAN+rVV10, 0.35 (39%) in optB88-vdW and 0.16 (18%) in RPBE. On average rev-vdW-DF2 put the 7 from the gas 0.56 eV (77%) too low, the 5 splittings on the surface 0.29 eV (31%) too low and the 3 recombinations 0.28 eV (22%) too high. In rev-vdW-DF2, 29 differences between them of over 0.2 eV (0.87 on average) were 58% off, and 86% had the right sign. So rev-vdW-DF2 missed our pass mark (0.2 eV and 25%, with differences under 50% off and 85% right in sign). RPBE met it. Trends between faces are barely tested. No measured case had a halogen, a precursor or a large ligand, or was on Mo or a silicide.", "In all 26 whole reactions that were checked against tabulated enthalpies (of metal halides, carbonyls and RuO₄), all four methods put the way from the gaseous precursor to the film too far uphill, by a mean 1.6 to 1.9 eV a molecule (47% to 57% of the mean size). Their spread doesn't show this error, and how it's shared among the steps is unknown.", "That check is of clean faces. Among spectators only two values were checked, water's binding among O on Ru and CO's barrier to burning among O on Rh (with 0.44 of a layer, against the measured 0.5), and the mean absolute error was 0.18 eV (20% of the mean size) in rev-vdW-DF2, 0.33 (37%) in r²SCAN+rVV10, 0.18 (21%) in optB88-vdW and 0.27 (30%) in RPBE. These are too few for a pass.", "A lower arrangement may exist. A fragment that is no step's reactant has seldom had such a start.", "Of 161 random states and tops on covered faces, a search twice as long from another seed found one lower by over 0.1 eV for 29 (18%), by 1.12 eV at most, and only a higher one for 25. It found one for 1 of the 2 that had none.", "In 14 random cases with no spin in the narrower cells, VASP's r²SCAN+rVV10 gave the saddles' heights over their two ends within 0.008 eV of this program's on average (1.0% of their mean size), and 0.04 eV at worst."], "outcome": "The top is a saddle that was converged on DFT's forces, with a negative curvature along its mode. DFT relaxations from its two sides gave the structures before and after it. Those could stop at 0.05 eV/Å, so either may be a shelf and no true minimum.", "top_above_the_reactants_eV": {"covered": {"rev-vdW-DF2": 1.66, "r²SCAN+rVV10": 1.51, "optB88-vdW": 1.61, "RPBE": 1.32, "range": "0.34 eV, 22% of their mean size (0.15 eV without RPBE)"}}, "top_above_the_products_eV": {"covered": {"rev-vdW-DF2": 1.45, "r²SCAN+rVV10": 1.46, "optB88-vdW": 1.27, "RPBE": 0.98, "range": "0.48 eV, 37% of their mean size (0.19 eV without RPBE)"}}, "reaction_energy_eV": {"covered": {"rev-vdW-DF2": 0.2, "r²SCAN+rVV10": 0.05, "optB88-vdW": 0.34, "RPBE": 0.33, "range": "0.29 eV, 126% of their mean size (0.29 eV without RPBE)", "signs": "agree"}, "clean": {"rev-vdW-DF2": 0.09, "r²SCAN+rVV10": 0.12, "optB88-vdW": 0.06, "RPBE": -0.01}}, "rates": {"about": "By transition-state theory, at kT/h over the highest in free energy of the top and the two sides, with no tunnelling, diffusion or count of equivalent paths. Where two fragments meet, a constant is per site, and is to be multiplied by both coverages. The adsorbate's atoms vibrate harmonically on a rigid slab, with imaginary modes and those under 50 cm⁻¹ raised to that, which understates the entropy of what is loosely bound. They leave out the layer's own vibrations and the entropy of its arrangements.", "°C": [200, 300, 400], "forward": {"rev-vdW-DF2_zero_point_change_to_the_top_eV": -0.08, "rev-vdW-DF2_prefactor_over_the_top_at_300_°C_per_s": "2.9e+14", "log10_rate_constant_per_s": {"rev-vdW-DF2": [-2.4, 0.6, 2.8], "r²SCAN+rVV10": [-0.9, 1.9, 3.9], "optB88-vdW": [-1.9, 1.0, 3.1], "RPBE": [1.2, 3.6, 5.3], "range": [3.6, 3.0, 2.5], "range_without_RPBE": [1.5, 1.3, 1.1]}}, "backward": {"rev-vdW-DF2_zero_point_change_to_the_top_eV": -0.08, "rev-vdW-DF2_prefactor_over_the_top_at_300_°C_per_s": "4.5e+14", "log10_rate_constant_per_s": {"rev-vdW-DF2": [-0.1, 2.6, 4.5], "r²SCAN+rVV10": [-0.1, 2.6, 4.4], "optB88-vdW": [1.9, 4.2, 5.8], "RPBE": [4.9, 6.7, 8.0], "range": [5.0, 4.1, 3.6], "range_without_RPBE": [2.0, 1.6, 1.4]}}}, "in_rev-vdW-DF2": {"apart": {"Co(CO)*": "Co to 3 Co and 2 Si; Co to a spectator's Si (×2)", "Co*": "Co to 3 Co and 2 Si; Co to a spectator's Si (×3); Co to a spectator's Cl", "CO*": "C to 1 Co"}, "along_the_path": {"before": {"eV_against_the_top_on_the_structures_mesh": -1.12, "parting_Co1–C2_Å": 1.75, "bonded": "Co to 1 Co and 1 Si; Co to a spectator's Si (×2); Co to a spectator's Cl (×2)"}, "top": {"eV_against_the_top_on_the_structures_mesh": 0.0, "parting_Co1–C2_Å": 2.81, "bonded": "Co to 1 Co and 1 Si; Co to a spectator's Si (×2); Co to a spectator's Cl (×2)"}, "after": {"eV_against_the_top_on_the_structures_mesh": -0.32, "parting_Co1–C2_Å": 4.56, "bonded": "Co to 1 Co and 1 Si; Co to a spectator's Si (×3); Co to a spectator's Cl (×2)"}}, "at_the_top": {"bonds_to_the_slab_Å": {"Co1–Si(s)": [2.31], "Co1–Co(s)": [2.54]}, "own_bonds_Å": {"C2–O3": 1.14}, "bader_charge_e": 0.16, "bader_charges_e": {"Co1": 0.17, "C2": 1.11, "O3": -1.12}, "work_function_eV": {"the_layer_alone": 5.47, "with_it": 5.21}, "moment_of_the_cell_μB": 1.32, "wavenumbers_cm-1": "102i 26 68 133 152 157 214 248 2103", "to_the_nearest_spectators_Å": ["Co1–Si(l) 2.21", "Co1–Cl(l) 2.35", "Co1–Cl(l) 2.49", "Co1–Si(l) 2.75"], "structure_Å": "Co1 0.00 0.00 1.97; C2 -0.54 -0.99 4.55; O3 -0.85 -0.95 5.64; Si(s) 0.82 -0.84 -0.02; Co(s) -0.16 1.40 -0.14; Si(l) -1.36 -1.52 1.13; Cl(l) 2.05 -0.13 3.11; Cl(l) -0.56 1.82 3.57; Si(l) -0.09 2.73 1.67"}}, "notes": ["On the clean face's lowest proposed path DFT found no saddle, as it only falls towards the products, so there is no top to compare."], "doubts": ["Some of these results are doubtful; see the notes after them."], "notes_on_the_results": {"doubts": ["Co(CO)* on the clean face has a moment, but r²SCAN+rVV10 would make the whole slab a magnet. So that method ran without spin, and its energy includes rev-vdW-DF2's change with spin, of -0.05 eV.", "Co* on the clean face has a moment, but r²SCAN+rVV10 would make the whole slab a magnet. So that method ran without spin, and its energy includes rev-vdW-DF2's change with spin, of -0.08 eV.", "The top has a moment, but r²SCAN+rVV10 would make the whole slab a magnet. So that method ran without spin, and its energy includes rev-vdW-DF2's change with spin, of -0.09 eV."]}, "run_times": ["a search for a fragment's layers with the learned potential PET-MAD (132 atoms): 4,840 s on 16 vCPUs (AMD EPYC).", "anneals by molecular dynamics, and relaxations with a learned potential, and not DFT (118 atoms): 111 s on one shared H100.", "relaxations with a learned potential, and not DFT (118 atoms): 2 s on one shared H100.", "rev-vdW-DF2 relaxation of a slab in our DFT code, 5 runs (118 atoms): 95 to 166 s each on 16 vCPUs (AMD EPYC).", "rev-vdW-DF2 single point on a slab in our DFT code, with a search for lower electronic states, 4 runs (118 to 121 atoms): 30 to 532 s each on 16 vCPUs (AMD EPYC).", "a search for a fragment's poses with the learned potential PET-MAD (99 atoms): 871 s on 16 vCPUs (AMD EPYC).", "a search for a step's saddles with the learned potential PET-MAD, 2 runs (99 to 121 atoms): 2,342 to 4,608 s each on 16 vCPUs (AMD EPYC).", "a search for a fragment's poses among spectators with the learned potential PET-MAD (121 atoms): 1,001 s on 16 vCPUs (Intel Xeon).", "rev-vdW-DF2 search for a saddle and its ends in our DFT code, with the learned potential PET-MAD choosing the steps (121 atoms): 1,737 s on 16 vCPUs (AMD EPYC).", "r²SCAN+rVV10 single point on a slab in our DFT code, with a search for lower electronic states, 2 runs (118 to 121 atoms): 215 to 532 s each on 16 vCPUs (AMD EPYC, Intel Xeon).", "optB88-vdW single point on a slab in our DFT code, with a search for lower electronic states (118 atoms): 87 s on 16 vCPUs (AMD EPYC).", "RPBE single point on a slab in our DFT code, with a search for lower electronic states (118 atoms): 53 s on 16 vCPUs (AMD EPYC).", "rev-vdW-DF2 single point on a slab in our DFT code, with a search for lower electronic states (121 atoms): 660 s on 32 vCPUs (Intel Xeon).", "optB88-vdW single point on a slab in our DFT code, with a search for lower electronic states (121 atoms): 706 s on 32 vCPUs (Intel Xeon).", "RPBE single point on a slab in our DFT code, with a search for lower electronic states (121 atoms): 704 s on 32 vCPUs (AMD EPYC).", "rev-vdW-DF2 force constants of an adsorbate by finite differences in our DFT code (121 atoms): 759 s on 16 vCPUs (AMD EPYC)."]}